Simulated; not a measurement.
{"formula": "Pd3BiP", "space_group": "Imma", "property": "band gap", "method": {"name": "HSE06, without phonons or spin–orbit coupling, but for the values that name the coupling", "program": "dft", "known_error": "In our tests HSE06 closed several narrow gaps, of up to 0.3 eV, and an optical one of 0.75 eV. A zero can also be false where the real crystal has a lower symmetry."}, "structure": {"cell": {"a": 5.96, "b": 9.44, "c": 6.633}, "sites": [["Pd", "4e", 0, 0.25, 0.0249], ["Pd", "8g", 0.25, 0.5739, 0.25], ["Bi", "4e", 0, 0.25, 0.4655], ["P", "4a", 0, 0, 0]], "relaxed_in": "r²SCAN", "starting_structure": "a calculated one from the Alexandria database"}, "values": {"band_gap_eV": 0.0, "band_gap_with_spin_orbit_eV": 0.0}, "ground_state": {"method": "r²SCAN", "program": "dft", "energy_above_hull_meV_per_atom": 87, "band_gap_eV": 0.0, "band_gap_with_spin_orbit_eV": 0.0, "magnetic_order": "none"}, "notes_on_the_results": {"notes": ["When HSE06 is made self-consistent with spin–orbit coupling, there is still no gap."]}, "run_times": {"this_property": ["HSE06 single point with band energies (10 atoms, 75 k-points, bands at 8 k-points): 42 s on 16 vCPUs (AMD EPYC).", "r²SCAN+SOC single point with band energies (10 atoms, 144 k-points, with a search for the band edges over many further k-points): 22 s on 16 vCPUs (Intel Xeon).", "HSE06+SOC single point with band energies (10 atoms, 75 k-points, bands at 3 k-points): 4.5 min on 32 vCPUs (Intel Xeon).", "Together these used 2.7 vCPU-hours."]}}